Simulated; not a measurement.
{"formula": "Sr2RhCu3Ga4", "space_group": "P-4m2", "property": "plasma frequency and Fermi velocity", "method": {"name": "r²SCAN", "program": "The DFT code and BoltzTraP2 26.3.1", "known_error": "In our tests on 28 metals, its plasma frequencies missed the measured ones by 13% in the median and were mostly too high, most of all in the magnets Fe and FeSn, at 1.7 and 2.6 times the measured."}, "notes": ["BoltzTraP2 interpolated the bands from 702 irreducible k-points. The sums over the Fermi surface are at 300 K, without spin–orbit coupling. The plasma frequency is Drude's, unscreened. All electrons are taken to have one mean free path λ, which isn't calculated. Correlations that make electrons heavier are left out."], "values": {"plasma_frequency_eV": 4.95, "rms_fermi_velocity_1e5_m_per_s": 6.01, "resistivity_times_mean_free_path_1e-16_ohm_m2": 12.9, "lowest_plasma_frequency_eV": 3.49, "highest_plasma_frequency_eV": 5.54, "resistivity_times_mean_free_path_along_best_axis_1e-16_ohm_m2": 10.2, "resistivity_times_mean_free_path_along_worst_axis_1e-16_ohm_m2": 27.3}, "structure": {"cell": {"a": 4.221, "c": 10.528}, "sites": [["Sr", "2g", 0, 0.5, 0.25], ["Rh", "1a", 0, 0, 0], ["Cu", "1b", 0.5, 0.5, 0], ["Cu", "2g", 0, 0.5, 0.6303], ["Ga", "1c", 0.5, 0.5, 0.5], ["Ga", "1d", 0, 0, 0.5], ["Ga", "2g", 0, 0.5, 0.8773]], "relaxed_in": "r²SCAN", "starting_structure": "a calculated one from the Alexandria database"}, "ground_state": {"method": "r²SCAN", "program": "dft", "energy_above_hull_meV_per_atom": 57, "magnetic_order": "none"}, "notes_on_the_results": {"notes": ["The plasma frequency is 5.54 eV in the ab plane and 3.49 along c, with a root mean square of 4.95. On their own k-mesh, these sums have 0.49 states per eV and atom at the Fermi level.", "The resistivity times λ is 10.2 × 10⁻¹⁶ Ω m² in the ab plane and 27.3 along c, with a harmonic mean of 12.9."]}, "run_times": {"this_property": ["r²SCAN single point with band energies (10 atoms, 256 k-points, bands at 50 k-points): 20 s on 4 vCPUs (AMD EPYC).", "r²SCAN single point with band energies, 6 runs (10 atoms, 256 k-points): from 14 s (bands at 126 k-points) to 38 s (bands at 320 k-points) on 16 vCPUs (AMD EPYC), summing to 2.7 min.", "BoltzTraP2, band interpolation and Boltzmann transport, 4 runs (10 atoms, 8 bands): from 5 s (50 irreducible k-points) to 9 s (702 irreducible k-points) on 4 vCPUs (AMD EPYC), summing to 25 s.", "Together these used 46 vCPU-minutes."]}}